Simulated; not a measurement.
{"formula": "CsAgS", "space_group": "Cmcm", "property": "electric field gradients and quadrupole couplings", "method": {"name": "r²SCAN+rVV10", "program": "dft", "known_error": "In our tests on 74 crystals, 83 quadrupole couplings of various elements lay typically 10% from the measured ones, and within 25% four times in five, though small ones can be far off."}, "notes": ["The gradients are for atoms at rest. Vzz is the tensor's principal value of largest size. A coupling is the size of eQVzz/h, for the isotope's tabulated quadrupole moment Q (Stone, IAEA, INDC(NDS)-0833, 2021).", "The remaining notes are on the crystal's structure and ground state.", "r²SCAN+rVV10 puts Cu's and Ag's filled d levels too high, so such a compound's gap is typically 0.6 to 1.1 eV too narrow, and can close."], "structure": {"cell": {"a": 6.958, "b": 8.646, "c": 6.395}, "sites": [["Cs", "4c", 0, 0.376, 0.25], ["Ag", "4a", 0, 0, 0], ["S", "4c", 0, 0.7987, 0.25]], "relaxed_in": "r²SCAN+rVV10", "starting_structure": "a calculated one from the Open Quantum Materials Database"}, "values": {"sites": {"Cs": {"Vzz_1e21_V_per_m2": -8.69, "asymmetry": 0.25, "isotope": "133Cs", "quadrupole_coupling_size_MHz": 0.72, "highest_NQR_line_MHz": 0.153}, "Ag": {"Vzz_1e21_V_per_m2": -23.7, "asymmetry": 0.03}, "S": {"Vzz_1e21_V_per_m2": -8.67, "asymmetry": 0.29, "Vzz_axis": "along a", "isotope": "33S", "quadrupole_coupling_size_MHz": 14.6, "highest_NQR_line_MHz": 7.38}}}, "ground_state": {"method": "r²SCAN+rVV10", "program": "dft", "energy_above_hull_meV_per_atom": 0, "magnetic_order": "none"}, "notes_on_the_results": {"notes": ["By Löwdin's projections, S's p orbital along the axis of Vzz holds 1.73 electrons, and the two across it 1.54 each on average. These counts move charge from anions to cations, so they compare only between sites with like neighbours, and to about 0.03 electron. In our tests an imbalance of under 0.2 electron followed the gradient poorly.", "The remaining notes are on the crystal's structure and ground state.", "An estimate puts this formula's other structure higher. It rests on a stored DFT result in the DFT code's r²SCAN, shifted by a fit to the scale of the DFT code's r²SCAN+rVV10. Only the shift depends on a structure that a learned potential relaxed."]}, "run_times": {"this_property": ["r²SCAN+rVV10 single point with electric field gradients (6 atoms, 192 k-points): 19 s on 4 vCPUs (Intel Xeon).", "r²SCAN+rVV10 single point (6 atoms, 192 k-points): 24 s on 4 vCPUs (Intel Xeon).", "Together these used 2.9 vCPU-minutes."]}}